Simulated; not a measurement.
{"formula": "Sc2Mg3In", "space_group": "Fmmm", "property": "Bader charges", "method": {"name": "r²SCAN, with Bader's analysis of the density", "program": "our DFT code", "known_error": "In our tests on over 100 crystals, our DFT code's and VASP's mean charges of an element differed by 0.01 e in the median, and by about 0.3 e at most, in perchlorates, where our DFT code's match a calculation with all the electrons."}, "notes": ["Sites are numbered by element in the order of the structure's list, and are given only where an element's atoms differ by 0.05 e or more.", "A Bader charge is not an oxidation state: in a salt it's usually smaller, and in an alloy it also counts how the atoms share the space.", "Our own script averages the atoms' charges, and gives any maximum of the density on a bond between two like atoms of a non-metal or metalloid to those atoms.", "Electrons between the atoms, as in an electride, count as an atom's unless the density has a maximum there."], "caution": "Some of these results are doubtful; see the notes after them.", "values": {"mean_charges_e": {"Sc": 0.98, "Mg": null, "In": -2.61}, "charges_of_unlike_sites_e": {"Sc1": 1.08, "Sc2": 0.88}, "mean_basin_volumes_Å3": {"Sc": 17.6, "Mg": 12.5, "In": 45.3}, "electrons_outside_the_atoms_per_formula_unit": null}, "structure": {"cell": {"a": 6.458, "b": 9.914, "c": 17.114}, "sites": [["Sc", "8f", 0.25, 0.25, 0.25], ["Sc", "8g", 0.2477, 0, 0], ["Mg", "8i", 0, 0, 0.3328], ["Mg", "16m", 0, 0.2489, 0.0829], ["In", "8i", 0, 0, 0.1654]], "relaxed_in": "r²SCAN", "starting_structure": "a calculated one from the Alexandria database"}, "ground_state": {"method": "r²SCAN", "program": "our DFT code", "energy_above_hull_meV_per_atom": 58, "magnetic_order": "ferromagnetic", "kind_of_order_is_decided_in_this_method": false}, "notes_on_the_results": {"notes": ["The density has maxima away from the nuclei, whose 2.10 electrons per formula unit belong to no atom.", "Some are so faint that a small change of the density could remove them. Mg has +0.91 e with them and about +0.22 without, so its charge is not settled.", "The basins leave out 14% of the cell, where the density is under 0.001 electrons per bohr³ or belongs to no atom.", "The remaining notes are on the crystal's structure and ground state.", "The magnetic order is undecided, since the lowest states are too close to rank with confidence. DFT often gives a metal weak moments that the real one lacks, so this one's may not be real."]}, "run_times": {"this_property": ["Our DFT code, r²SCAN single point with Bader charges (12 atoms, 384 k-points, spin-polarised): 43 s on 16 vCPUs (AMD EPYC)."]}}